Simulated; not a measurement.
{"formula": "CaTa2O3(PO4)2", "space_group": "C2/c", "property": "Seebeck coefficient against doping and temperature", "of": {"carriers": "electrons"}, "method": {"name": "Boltzmann equation at a constant relaxation time, on r²SCAN's bands with spin–orbit coupling", "program": "The DFT code and BoltzTraP2 26.3.1", "known_error": "In our only tests with gaps over 1 eV in r²SCAN, on three oxides and TiCoSb, whose gaps reach 2.2 eV, it fell short of all 14 measured coefficients, typically by a third. Our checks add no k-points between the lines that a note describes, so a value can occasionally be off by several times what they show, above all where many bands cross near an edge, as in a supercell."}, "notes": ["Each mass is that of one parabolic band with as many electrons and the same conductivity or Seebeck coefficient.", "While one sign of carrier conducts, the coefficient depends on how the relaxation time changes with energy, and not on its length. The second set of values has scattering in proportion to the density of states, which in doped crystals missed measurements by more, nearly always falling short, and sometimes had the wrong sign.", "The highest power factor is sought among the dopings of 10¹⁷ to 10²¹ per cm³ that give the coefficient the carriers' own sign, and leave the Fermi level within 0.5 eV of the gap.", "Doping only moves the Fermi level in the static crystal's bands, which is crude at 10²¹ per cm³. Phonon drag and polarons are left out, and whether the crystal can be so doped or so heated isn't calculated.", "The remaining notes are on the crystal's structure and ground state.", "In a wide-gap oxide of Ti, V, Nb, Ta, Mo or W, the gap in r²SCAN is typically 0 to 15% below the measured edge of absorption, by our tests."], "caution": "Some of these results are doubtful; see the notes after them.", "values": {"net_doping_per_cm3": [1e+18, 1e+19, 1e+20, 1e+21], "seebeck_coefficient_microvolt_per_K": {"300 K": [-675, -476, -281, -96], "600 K": [-738, -540, -342, -146], "900 K": [-772, -573, -375, -178]}, "seebeck_coefficient_with_scattering_by_density_of_states_microvolt_per_K": {"300 K": [-619, -422, -235, -84], "600 K": [-710, -512, -315, -127], "900 K": [-752, -554, -356, -163]}, "seebeck_coefficient_by_axis_microvolt_per_K": {"best conducting": {"300 K": [-683, -484, -288, -98], "600 K": [-739, -540, -342, -143], "900 K": [-769, -570, -372, -173]}, "second": {"300 K": [-603, -404, -208, -33], "600 K": [-704, -506, -311, -225], "900 K": [-838, -639, -443, -255]}, "third": {"300 K": [-599, -401, -212, -94], "600 K": [-764, -566, -374, -156], "900 K": [-780, -582, -386, -211]}}, "conductivity_over_relaxation_time_1e18_per_ohm_m_s": {"300 K": [0.012, 0.12, 1.2, 10], "600 K": [0.0098, 0.098, 0.97, 8.8], "900 K": [0.0083, 0.083, 0.82, 7.6]}, "conductivity_over_relaxation_time_by_axis_1e18_per_ohm_m_s": {"best conducting": {"300 K": [0.032, 0.32, 3.2, 30], "600 K": [0.027, 0.27, 2.7, 25], "900 K": [0.023, 0.23, 2.3, 21]}, "second": {"300 K": [0.0021, 0.021, 0.18, 0.77], "600 K": [0.0011, 0.011, 0.1, 0.83], "900 K": [0.00099, 0.0099, 0.099, 1.0]}, "third": {"300 K": [0.0014, 0.014, 0.12, 0.62], "600 K": [0.00092, 0.0091, 0.089, 0.73], "900 K": [0.00086, 0.0086, 0.084, 0.75]}}, "fermi_level_above_the_conduction_band_bottom_eV": {"300 K": [-0.13, -0.08, -0.01, 0.08], "600 K": [-0.33, -0.21, -0.09, 0.06], "900 K": [-0.54, -0.36, -0.18, 0.02]}, "conductivity_mass_in_electron_masses": {"300 K": [2.4, 2.4, 2.4, 2.7], "600 K": [2.9, 2.9, 2.9, 3.2], "900 K": [3.4, 3.4, 3.4, 3.7]}, "seebeck_mass_in_electron_masses": {"300 K": [4.1, 4.1, 4.1, 3.4], "600 K": [3.3, 3.3, 3.3, 2.9], "900 K": [2.9, 2.9, 2.9, 2.6]}, "highest_power_factor_over_relaxation_time_1e10_W_per_m_K2_s": {"300 K": 13, "600 K": 20, "900 K": 24}, "doping_at_that_power_factor_per_cm3": {"300 K": 4e+20, "600 K": 7e+20, "900 K": 9e+20}, "seebeck_coefficient_at_that_power_factor_microvolt_per_K": {"300 K": -168, "600 K": -181, "900 K": -188}, "gap_of_these_bands_eV": 3.84}, "structure": {"cell": {"a": 14.969, "b": 10.793, "c": 5.225, "beta": 93.75}, "sites": [["Ca", "4e", 0, 0.1057, 0.25], ["Ta", "8f", 0.1245, 0.3795, 0.2329], ["P", "8f", 0.1482, 0.1671, 0.7431], ["O", "4e", 0, 0.3319, 0.25], ["O", "8f", 0.0841, 0.0689, 0.6352], ["O", "8f", 0.1117, 0.4756, 0.9268], ["O", "8f", 0.1199, 0.2154, 0.0045], ["O", "8f", 0.1502, 0.2743, 0.5491], ["O", "8f", 0.244, 0.1149, 0.7868]], "relaxed_in": "r²SCAN", "starting_structure": "a guess, made by putting other elements into another crystal's structure, and relaxing or resizing it with learned potentials"}, "ground_state": {"method": "r²SCAN", "program": "dft", "energy_above_hull_meV_per_atom": 0, "magnetic_order": "none"}, "notes_on_the_results": {"notes": ["The bands have a gap of 3.84 eV, against a gap of 3.92 eV without spin–orbit coupling.", "Within 0.3 eV of their bottom, the conduction bands have minima at Γ (one valley), at the zone-boundary point k = (0.5, 0.5, 0) (one valley, 0.06 eV higher) and at Γ (one valley, 0.20 eV higher). Here k is in the reciprocal axes of the conventional cell. Valleys with a barrier of under 15 meV between them count as one. Where two bands cross, the interpolation can make the crossing look like a valley.", "The sums count the calculated bands' states within 1.2 eV of the band edges, with BoltzTraP2's limit on the Fermi function's argument (fd._FD_XMAX) set to 60. For the second set, our script finds the mean squared velocity at each energy in bins of 0.005 meV, on up to eight randomly shifted k-meshes.", "BoltzTraP2 interpolated the bands from 1,012 k-points that symmetry leaves distinct, and misses further points near the edges by about 1 meV. The crystal's lattice planes lie up to 8.7 Å apart, so each k-point near a band edge was put on a line of 16 across the zone, at right angles to those planes. As a check, the sums were repeated with lines of half as many, with other random shifts. That changes the given tables of Seebeck coefficients and conductivities by 1% or less, with a coefficient's size taken as at least 86 μV/K and at most 500.", "The values without an axis are for grains of all orientations side by side. In so low a symmetry the axes are the conductivity's principal ones, which are found anew at each doping and temperature. It can conduct under 5% as well along the second and along the third as it does at best, so the coefficient there is of little use."]}, "run_times": {"this_property": ["r²SCAN+SOC single point with band energies, 3 runs (32 atoms, 30 k-points): from 58 s (bands at 34 k-points) to 1.9 min (bands at 134 k-points) on 16 vCPUs (Intel Xeon), summing to 4.4 min.", "r²SCAN+SOC single point with band energies, 5 runs (32 atoms, 30 k-points, bands at 155 k-points): 1.8 to 2.5 min each on 16 vCPUs (Intel Xeon), summing to 11 min.", "BoltzTraP2, band interpolation and Boltzmann transport, 2 runs (32 atoms, 21 bands): 21 s (469 irreducible k-points) and 27 s (1,012 irreducible k-points) on 4 vCPUs (AMD EPYC).", "BoltzTraP2, band interpolation and search for valleys (32 atoms, 21 bands, 243 irreducible k-points): 3 s on 4 vCPUs (AMD EPYC).", "Together these used 4.3 vCPU-hours."]}}